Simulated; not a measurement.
{"formula": "CsMgVO4", "space_group": "P2_1/m", "property": "refractive index and optical absorption", "method": {"name": "r²SCAN by independent particles, moved to HSE06's gap, without excitons, local fields, phonons or spin–orbit coupling", "program": "dft", "known_error": "In our tests on 54 crystals with direct gaps over 1.2 eV, it missed the refractive index measured below the gap by 3% on average, while Abbe numbers were about a quarter too high, and absorption near the edge was often only half the measured."}, "notes": ["The onsets share the error of HSE06's gap. In our tests on 35 oxides of early transition metals to which it gave over 4 eV, HSE06's gap was always wider than the measured one, mostly an edge of absorption, by 1.0 eV on average.", "Coordinates of k are in the reciprocal axes of the conventional cell.", "The remaining notes are on the crystal's structure and ground state.", "In a chromate or an alkali metal's vanadate, the gap in r²SCAN can be too wide, as four were by 15 to 23% in our tests."], "values": {"refractive_index_at_long_wavelengths": 1.68, "electronic_permittivity": 2.83, "refractive_index_at_589_nm": 1.71, "refractive_index_at_589_nm_by_polarisation": {"along b": 1.66, "along a": 1.72, "perpendicular to the ab plane": 1.76}, "birefringence_at_long_wavelengths": 0.1, "birefringence_at_589_nm": 0.107, "abbe_number": 32, "onset_of_direct_absorption_at_1_per_μm_eV": 5.24, "onset_above_band_gap_eV": 0.03, "onset_of_direct_absorption_at_10_per_μm_eV": 5.3, "direct_absorption_at_589_nm_per_μm": 0, "efficiency_of_an_ideal_solar_cell_0.5_μm_thick_by_direct_absorption_percent": 0.0}, "structure": {"cell": {"a": 5.307, "b": 5.515, "c": 9.74, "beta": 86.72}, "sites": [["Cs", "2e", 0.2089, 0.25, 0.1648], ["Mg", "2e", 0.8715, 0.25, 0.5243], ["V", "2e", 0.2789, 0.25, 0.695], ["O", "2e", 0.199, 0.25, 0.862], ["O", "2e", 0.5987, 0.25, 0.666], ["O", "4f", 0.1319, 0.0109, 0.6147]], "relaxed_in": "r²SCAN", "starting_structure": "a calculated one from the Alexandria database"}, "ground_state": {"method": "r²SCAN", "program": "dft", "energy_above_hull_meV_per_atom": 35, "magnetic_order": "none"}, "notes_on_the_results": {"notes": ["Every transition is moved up by 1.24 eV, which makes the least direct gap 5.24 eV, as in HSE06. The band gap in HSE06 is 5.22 eV, and without phonons nothing is absorbed between the two.", "The transition across r²SCAN's least direct gap, at the zone-boundary point k = (0.5, 0, 0), is weak: its Kane energy 2|p|²/m is 0.59 eV, as a mean over polarisations. The first transition at that point whose mean Kane energy is 1 eV or more lies 0.47 eV higher. But absorption is strong just above that gap, so the transition across the least direct gap doesn't describe the edge.", "Some polarisation reaches 1 per μm at 5.24 eV, and at 5.53 eV all of them do, a spread of 0.29 eV. The first polarisation lies along b and the last at 28° from a, 90° apart.", "Up to 12 eV, the mean ε₂, smoothed by 0.1 eV, has peaks of 2.7 at 5.9 eV, 3.6 at 7.2 eV, 3.5 at 8.5 eV and 3.6 at 9.5 eV.", "The remaining notes are on the crystal's structure and ground state.", "The crystal lies 35 meV per atom above another structure of this formula, one from our own calculations in space group P6_3."]}, "run_times": {"this_property": ["HSE06 single point with band energies (14 atoms, 18 k-points, bands at 7 k-points): 11 s on 16 vCPUs (AMD EPYC).", "r²SCAN single point with independent-particle optics (14 atoms, 75 k-points, 121 bands, k·p interpolation between the k-points): 92 s on 4 vCPUs (Intel Xeon).", "r²SCAN single point with independent-particle optics (14 atoms, 75 k-points, 1 k-point for the optics, 39 empty bands): 40 s on 4 vCPUs (Intel Xeon).", "Together these used 12 vCPU-minutes."]}}